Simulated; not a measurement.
{"formula": "ZrO2", "space_group": "P2_1/c", "property": "infrared spectrum", "method": {"name": "r²SCAN, from the harmonic vibrations at Γ and the Born charges", "program": "dft", "known_error": "In our tests of r²SCAN on 200 measured infrared and Raman lines of 41 crystals, half of the frequencies were within 1.6% and nine in ten within 7%, soft ones worst, but no intensity was compared with a measurement."}, "notes": ["By symmetry, the optical modes are 9Ag + 9Bg, seen in Raman spectra alone; and 8Au + 7Bu, seen in infrared spectra alone.", "The lines are at their harmonic, transverse frequencies. Stability away from Γ wasn't calculated. Only some are described one by one, mostly the strongest. Intensities are areas, averaged over directions and for a mole of the formula as it's written. A relative one has the largest as 100, and is null where symmetry forbids the line. Brackets give the direction of the field that is absorbed. Only the main shares of the kinetic energy are given. A line with no motion named may still stretch bonds.", "The remaining notes are on the crystal's structure and ground state.", "The gap in r²SCAN is typically 20 to 30% too narrow, by our tests."], "structure": {"cell": {"a": 5.154, "b": 5.226, "c": 5.332, "beta": 99.41}, "sites": [["Zr", "4e", 0.2239, 0.0422, 0.2903], ["O", "4e", 0.0503, 0.7428, 0.5224], ["O", "4e", 0.4313, 0.1673, 0.6551]], "relaxed_in": "r²SCAN", "starting_structure": "a measured one from the Crystallography Open Database"}, "values": {"infrared_active_lines": 15, "strongest_line_cm-1": 310, "its_intensity_km_per_mol": 812, "total_intensity_km_per_mol": 3784, "highest_polar_longitudinal_frequency_cm-1": 806, "lines": [{"frequency_cm-1": 102, "symmetry": "Ag", "relative_intensity": null, "raman_active": true, "kinetic_energy": "O 96%"}, {"frequency_cm-1": 252, "symmetry": "Au (∥ b)", "relative_intensity": 25, "raman_active": false, "kinetic_energy": "O 84%, Zr 16%"}, {"frequency_cm-1": 310, "symmetry": "Bu (⊥ b)", "relative_intensity": 100, "raman_active": false, "kinetic_energy": "O 82%, Zr 18%", "motion": "stretches Zr–O"}, {"frequency_cm-1": 338, "symmetry": "Au (∥ b)", "relative_intensity": 41, "raman_active": false, "kinetic_energy": "O 86%", "motion": "stretches Zr–O"}, {"frequency_cm-1": 344, "symmetry": "Bu (⊥ b)", "relative_intensity": 78, "raman_active": false, "kinetic_energy": "O 58%, Zr 42%", "motion": "stretches Zr–O"}, {"frequency_cm-1": 394, "symmetry": "Au (∥ b)", "relative_intensity": 67, "raman_active": false, "kinetic_energy": "O 91%", "motion": "stretches Zr–O"}, {"frequency_cm-1": 406, "symmetry": "Bu (⊥ b)", "relative_intensity": 31, "raman_active": false, "kinetic_energy": "Zr 51%, O 49%"}, {"frequency_cm-1": 476, "symmetry": "Au (∥ b)", "relative_intensity": 22, "raman_active": false, "kinetic_energy": "O 98%", "motion": "stretches Zr–O"}, {"frequency_cm-1": 480, "symmetry": "Bu (⊥ b)", "relative_intensity": 40, "raman_active": false, "kinetic_energy": "O 96%", "motion": "stretches Zr–O"}, {"frequency_cm-1": 748, "symmetry": "Bg", "relative_intensity": null, "raman_active": true, "kinetic_energy": "O 99%", "motion": "stretches Zr–O"}], "all_absorbing_lines_cm-1": [175, 217, 242, 252, 295, 310, 338, 344, 394, 406, 476, 480, 565, 637, 713], "their_relative_intensities": [0, 20, 2, 25, 2, 100, 41, 78, 67, 31, 22, 40, 16, 0, 21]}, "measured": ["Measured on ZrO2 (fluorite, Fm-3m): zone-centre LO phonon 680 cm⁻¹."], "ground_state": {"method": "r²SCAN", "program": "dft", "energy_above_hull_meV_per_atom": 0, "magnetic_order": "none"}, "notes_on_the_results": {"notes": ["The Born charges, as means over directions and each element's atoms, are 5.30 for Zr and −2.65 for O."]}, "run_times": {"this_property": ["r²SCAN DFPT Γ-point phonons, permittivity and Born charges with their ground state (12 atoms, 72 k-points, 288-point k-mesh for the field's response in a reduced basis): 5.0 min on 16 vCPUs (AMD EPYC)."]}}